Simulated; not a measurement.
{"formula": "Ti3O", "space_group": "Cmmm", "property": "optical response and colour of a metal", "method": {"name": "r²SCAN", "program": "dft", "known_error": "In our tests on 21 metals, its reflectance near 633 nm missed the measured one by 4 percentage points in the median, but by 19 to 28 in copper, TiN and AuAl₂, and in an earlier test by 38 in VN."}, "notes": ["The spectrum is that of independent particles, without local fields or spin–orbit coupling. The free electrons' damping isn't calculated, but taken as 0.1 eV. The transitions between bands are smeared by 0.1 eV, and their lifetimes, which would smooth peaks and dips, are left out.", "A reflectance is a flat surface's at normal incidence, and the colour is that of its mirror reflection in daylight. They and ε are means over polarisations. The film is free-standing and has that mean ε, and the sunlight is AM1.5G. The sphere is far smaller than the wavelength, and a value for a range is a mean over photon energy.", "The lowest plasmon is taken as the first energy at which ε₁ rises through zero with an ε₂ under 2, or under 5 if that zero is sharp. The strongest peak of energy loss can lie far higher. Over 8 eV ε₁ often grazes zero, so the plasmon can be many eV wide, and another zero could have counted. Its energy hasn't been tested against measurement."], "values": {"unscreened_plasma_energy_of_free_electrons_eV": 3.67, "least_unscreened_plasma_energy_over_polarisations_eV": 3.02, "polarisation_of_plasmon_and_onset": "along a", "lowest_plasmon_eV": 8.38, "interband_onset_eV": null, "reflectance_percent": {"450 nm": 55, "550 nm": 58, "633 nm": 57, "650 nm": 58}, "permittivity_at_633_nm": {"ε1": 0.33, "ε2": 25}, "interband_ε2": {"0.5 eV": 49, "0.75 eV": 36, "1 eV": 27, "1.25 eV": 27, "1.5 eV": 31, "2 eV": 24, "3 eV": 16, "5 eV": 8.1}, "colour_CIELAB": {"L*": 80, "a*": -2, "b*": 2, "C*": 3}, "sunlight_absorbed_by_an_opaque_piece_percent": 42, "daylight_through_a_10_nm_film_percent": 18, "width_of_hyperbolic_range_eV": 0.0, "absorption_of_a_small_sphere_in_water_um2_per_um3": {"400 to 700 nm": 13, "700 to 1350 nm": 4.2}, "mean_interband_ε2_from_800_to_2500_nm": 32}, "structure": {"cell": {"a": 4.446, "b": 8.257, "c": 2.909}, "sites": [["Ti", "2a", 0, 0, 0], ["Ti", "4j", 0, 0.3267, 0.5], ["O", "2b", 0.5, 0, 0]], "relaxed_in": "r²SCAN", "starting_structure": "a calculated one from the Open Quantum Materials Database"}, "ground_state": {"method": "r²SCAN", "program": "dft", "energy_above_hull_meV_per_atom": 0, "magnetic_order": "none"}, "notes_on_the_results": {"notes": ["The free electrons' plasma energy is 3.67 eV (4.4 along a, 3.4 along b and 3.0 along c). The plasmon is given for light polarised along a, where the crystal conducts best. That polarisation's ε₁ first rises through zero at 0.90 eV, but with an ε₂ of 37 that is too damped to count as a plasmon. The lowest zero that is sharp, or has little loss, is the plasmon at 8.38 eV. By axis, the lowest plasmons are: none under 8 eV (a zero at 0.90 eV is too damped) along a, none under 8 eV (a zero at 1.06 eV is too damped) along b and 7.73 eV (a zero at 0.64 eV is too damped) along c.", "Up to 8 eV, the mean ε₂ of the transitions between bands has a local peak of 31 at 1.6 eV. For light polarised along a, the ε₂ of the transitions between bands is already over 1 at 0.3 eV, the lowest energy that is looked at, so no onset is given. A clear window, in which it stays under 1 just above the plasmon, is looked for only where the plasmon lies under 5 eV.", "At 633 nm, by axis, ε is 4.9 + 28i along a, −4.8 + 25i along b and 0.81 + 21i along c. Depending on the polarisation, it reflects 57% along a, 61% along b and 54% along c, a contrast of 7 points.", "The absorption of a small sphere of it in water has no strong, clear peak between 0.5 and 5 eV, but rises to 66 μm² per μm³ by 5 eV. The sphere's plasmon needs ε₁ near −3.5 and a small ε₂.", "From 7.18 eV to 8 eV, the highest that is looked at, ε₁ is negative for one polarisation and positive for another, and that is the widest of several such stretches. But to count as hyperbolic it has to be larger in size than ε₂ in both, and no such range is 0.05 eV wide. Within that stretch it comes nearest at 7.64 eV, where ε is −0.70 + 1.9i along a, 0.76 + 2.9i along b and −0.24 + 1.9i along c."]}, "run_times": {"this_property": ["r²SCAN single point with independent-particle optics (4 atoms, 1,152 k-points, 576-point k-mesh for the optics, 55 bands, k·p interpolation between the k-points): 38 s on 4 vCPUs (AMD EPYC)."]}}